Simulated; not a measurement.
{"formula": "NiSnF4", "space_group": "P-1", "property": "magnetic ground state among collinear orders", "method": {"name": "r²SCAN+U (U = 2.4 eV on Ni)", "program": "dft", "known_error": "On oxides and halides with a U in our tests, it told rightly whether a magnet has a net moment or is an antiferromagnet in 158 of 184, missed measured ordered moments by 0.3 μB on average, and gave an order to 10 of 11 that really have none. Its competing phases and elements may have used one too. Put on one zero, their energies agreed within 0.13 meV per atom in nine of ten, but about one magnetic run in fifty ended in another state."}, "notes": ["The moments are spins alone, and a site's is that within a sphere whose radius is about 0.4 of its atom's shortest bond.", "A label such as Ni1 counts that element's sites, in the structure's order.", "The values with spin–orbit coupling rest on a further run, with no atom moved and the spins started along c. All the others leave it out.", "In our tests on five chlorides and bromides, the gap in r²SCAN with a U was up to 1.5 eV too narrow. We have tested no fluoride, whose gap may be several eV too narrow."], "caution": "Some of these results are doubtful; see the notes after them.", "structure": {"cell": {"a": 4.989, "b": 5.419, "c": 6.609, "alpha": 73.2, "beta": 70.74, "gamma": 89.8}, "sites": [["Ni", "1a", 0, 0, 0], ["Ni", "1e", 0.5, 0.5, 0], ["Sn", "2i", 0.2326, 0.7323, 0.57], ["F", "2i", 0.0181, 0.9698, 0.3072], ["F", "2i", 0.1855, 0.4514, 0.3014], ["F", "2i", 0.2354, 0.3476, 0.8818], ["F", "2i", 0.3484, 0.8292, 0.8785]], "relaxed_in": "r²SCAN+U (U = 2.4 eV on Ni)", "starting_structure": "a calculated one from the Alexandria database"}, "values": {"magnetic_order": "antiferromagnetic", "kind_of_order_is_decided_in_this_method": true, "net_moment_μB_per_formula_unit": 0.0, "site_moments_μB": {"Ni1": [1.75, -1.75], "Ni2": [1.75, -1.75]}, "with_spin_orbit": {"sizes_of_spin_moments_μB": {"Ni": 1.75}}, "without_it_on_the_same_k_points": {"sizes_of_spin_moments_μB": {"Ni": 1.75}}, "list_of_orders": [{"order": "the ground state's order (spins opposed in all of the Ni1–Ni2 pairs at 3.68 Å, none of the Ni1–Ni1 pairs at 4.99 Å and none of the Ni1–Ni2 pairs at 6.00 Å)", "energy_meV_per_magnetic_atom": -12.0}, {"order": "spins opposed in all of the Ni1–Ni2 pairs at 3.68 Å, none of the Ni1–Ni1 pairs at 4.99 Å and all of the Ni1–Ni2 pairs at 6.00 Å", "energy_meV_per_magnetic_atom": -11.5}, {"order": "spins opposed in half of the Ni1–Ni2 pairs at 3.68 Å, all of the Ni1–Ni1 pairs at 4.99 Å and all of the Ni1–Ni2 pairs at 6.00 Å", "energy_meV_per_magnetic_atom": -6.6}, {"order": "parallel spins", "energy_meV_per_magnetic_atom": 0}]}, "ground_state": {"method": "r²SCAN+U", "program": "dft", "energy_above_hull_meV_per_atom": 20}, "notes_on_the_results": {"notes": ["By their coarse meshes of k-points, the list's energies can be several meV off.", "Spins are opposed in all of the Ni1–Ni2 pairs at 3.68 Å and in none of the Ni1–Ni1 pairs at 4.99 Å.", "This is the lowest state found from 13 collinear starts. The list's distances and energies, per Ni, are from rougher runs with fewer k-points, on the structure relaxed from parallel spins. With the full k-points, and relaxed only where that promised a gain, this state lies 12.0 meV per Ni below parallel spins. Relaxing this order promised next to no gain, so its structure is the one to which the parallel start relaxed. The list leaves out further states, from −6.5 up."]}}